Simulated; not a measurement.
{"property": "XPS core-level shifts at a defect", "host": "zinc-blende ZnSe", "formula": "ZnSe", "space_group": "F-43m", "defect": "an interstitial Se", "symbol": "Se_i(0)", "charge": 0, "series": ["Core-level shifts of the host's atoms around native defects in zinc-blende ZnSe"], "method": "Every value is calculated by DFT, and not measured, in the plane-wave PAW program VASP 6.6.1. The cell has 216 sites, on a lattice from r²SCAN in our DFT code, with one mean-value k-point, a cutoff of 320 eV, a finer grid for the density than usual and the PAW files Se_GW and Zn. The start is the lowest state of this charge in an earlier search of many sites, shapes and spins, in r²SCAN and HSE06. Its relaxation is in the meta-GGA r²SCAN, as a closed shell. That state's bonds, charges and core levels are used to choose at most three atoms, within 5.5 Å of the defect. On that structure, r²SCAN, the screened hybrid HSE06 and the GGA PBEsol give each one's binding energy as the difference of two total energies (ΔSCF), without and with a whole core hole. Its electron leaves the cell, the valence electrons relax, and the atoms and the other core electrons are held. The hole has no spin, and there is no spin–orbit coupling. Such an energy holds a constant of the PAW file, so only its shift is given, from a reference in the same supercell. Our own code aligns each cell with the perfect one by its far atoms' core levels, and takes out the potential of a charged defect's images, as Kumagai and Oba's point charges (Phys. Rev. B 89, 195205) in the crystal's calculated static permittivity. Bader charges are from critic2, with the smooth valence density summed in the whole density's basins, so they can differ from all-electron ones. The warm-ups start from neutral atoms' density, which in a charged cell draws a harmless warning from VASP's mixer (BRMIX).", "definitions": "A positive shift is to a higher binding energy. It's that between two peaks of one sample, with one Fermi level, in the limit of few defects. A defect that moves the Fermi level also moves all the peaks together, which isn't counted. A charged defect's own potential is counted, with no screening by free carriers or by a nearby defect of the other sign. The initial-state part is from the Kohn–Sham core level in the ground state, and the screening part is the rest, which is negative where the electrons screen the hole better than at the reference. The final state is the one that an SCF with a closed shell reached, and there are no satellites, widths or intensities. Few atoms lie beside a dilute defect, so a shift doesn't show that its peak could be seen. A small v is a vacancy.", "lab_check": "This method missed its lab check, whose mark was a mean miss of 25%. On 36 shifts of a host's atom with one or two known bonds changed, r²SCAN's mean miss was 0.63 eV, or 56% of the measured shifts' mean size (59% in HSE06 and 52% in PBEsol). Of the 34 that were measured at 0.3 eV or more, it gave 33 the right sign and 1 almost no shift, but it gave the smaller shift of Si–H in silicon the wrong sign. All are lines of O, C, Si, Ge or As, so no metal's line was checked, and none was measured at a lone defect in a bulk crystal. They are of the same bond at a surface, at an interface or in a film, where its strain, screening and charge differ. Our shift was too large in 13 of the 14 where our defect was charged (mostly O–H), and too small in 15 of the 22 where it was neutral. On 6 shifts between two forms of a guest, mostly in heavily doped or implanted samples, r²SCAN's mean miss was 2.55 eV (89%), with every sign right. Most of that miss is from two shifts in SiO₂ between forms of opposite charge, which it made about 2.5 times too large.", "known_error": "In our tests in r²SCAN, a cell about twice as large moved 35 shifts at 16 charged defects by a mean 0.02 eV (1.5% of their mean size) and at most 0.08, and 12 shifts at 6 neutral ones by a mean 0.04 eV (6%) and at most 0.15, at a deep defect in silicon. A cutoff of 600 eV with harder PAW files for the light elements moved 20 shifts by a mean 0.01 eV (0.7%). Like atoms' core levels in the perfect cells differ by up to 0.04 eV, and mostly by under 0.01, so a shift of under 0.1 eV means little. Searching 47 defects again, with three times the random moves, found a state that was over 0.1 eV lower at 5 of their 154 stable charges (3%), all in oxides.", "lines": [{"line": "Se 3d", "atom": "Se1", "which": "part of the defect itself, on no site of Se's own or sharing one", "neighbours_in_r²SCAN": "1 Se at 2.33 Å and 2 Zn at 2.37 to 2.47 Å", "Bader_charge_in_r²SCAN_e": -0.47, "against": "the line of Se in the perfect crystal", "shift_eV": {"r²SCAN": -0.24, "HSE06": -0.2, "PBEsol": -0.27}, "agreement_between_methods": "The three methods agree on the sign. They span 0.07 eV, or 30% of their mean size.", "parts_in_r²SCAN_eV": {"initial_state": -0.17, "screening": -0.07}, "alignment_and_images_included_in_r²SCAN_eV": 0.04, "reference_sites_in_r²SCAN": [{"neighbours": "4 Zn at 2.45 Å", "Bader_charge_e": -0.8}]}, {"line": "Zn 2p", "atom": "Zn5", "which": "of the Zn at and around the defect, the one with the largest initial-state shift, which is on or near a site of its own, 2.5 Å from the nearest part of the defect", "neighbours_in_r²SCAN": "4 Se at 2.42 to 2.49 Å", "Bader_charge_in_r²SCAN_e": 0.82, "against": "the line of Zn in the perfect crystal", "shift_eV": {"r²SCAN": -0.09, "HSE06": -0.08, "PBEsol": -0.11}, "agreement_between_methods": "The three methods don't settle the sign, as at least one is within 0.1 eV of zero. They span 0.03 eV.", "parts_in_r²SCAN_eV": {"initial_state": -0.09, "screening": 0.0}, "alignment_and_images_included_in_r²SCAN_eV": 0.04, "reference_sites_in_r²SCAN": [{"neighbours": "4 Se at 2.45 Å", "Bader_charge_e": 0.8}]}], "structure_in_r²SCAN": {"shape": "One Se lies between the sites, with 1 Se at 2.33 Å and 2 Zn at 2.37 to 2.47 Å. One Se lies between the sites, with 1 Se at 2.33 Å and 2 Zn at 2.37 to 2.47 Å. A 4-fold site of Se is empty, 1.22 Å from the Se and 1.22 Å from the Se. Those two atoms are 2.33 Å apart.", "largest_force_eV_per_Å": 0.03, "triplet_above_the_closed_shell_at_this_structure_and_k_point_eV": 2.27, "nearest_and_most_shifted_atoms": {"columns": "atom, x, y and z (Å from the defect's middle), Bader charge (e), and initial-state shift (eV; Se 3d and Zn 2p) from its own site in the perfect crystal, or for one of the defect's own atoms from its reference", "rows": ["Se1 1.015 -0.572 -0.120 -0.47 -0.17", "Se2 -1.017 0.570 -0.117 -0.47 -0.18", "Zn3 1.682 -1.591 1.914 +0.78 +0.01", "Zn4 -1.681 1.596 1.915 +0.78 +0.01", "Zn5 -1.731 -1.463 -1.323 +0.82 -0.09", "Zn6 1.730 1.463 -1.321 +0.82 -0.09", "Se7 3.002 -2.951 0.258 -0.79 -0.08", "Se8 -2.999 2.954 0.259 -0.79 -0.08", "Se9 -3.020 0.021 -2.778 -0.79 -0.14", "Se10 3.023 -0.017 -2.778 -0.79 -0.14", "Se11 -0.056 -2.800 -2.594 -0.78 +0.00", "Se12 0.058 2.802 -2.591 -0.78 +0.00", "Zn13 -4.297 1.441 -1.209 +0.80 +0.00", "Zn14 4.301 -1.437 -1.209 +0.80 -0.01", "Zn15 1.414 -4.190 -1.163 +0.81 -0.02", "Zn16 -1.410 4.194 -1.163 +0.81 -0.01", "Se17 0.003 2.849 3.107 -0.79 +0.11", "Se18 0.000 -2.845 3.108 -0.79 +0.11"]}, "primitive_cell_Å": ["2.8333 -2.8333 0.0000", "-2.8333 0.0000 -2.8333", "2.8333 2.8333 0.0000"], "supercell_matrix": [[-3, 0, 3], [-3, 0, -3], [-3, -6, -3]], "nearest_image_Å": 17}, "run_times": ["r²SCAN relaxation in VASP, with core levels and a triplet's single point (217 atoms): 2,273 s on 16 vCPUs (Intel Xeon).", "r²SCAN relaxation of the perfect cell in VASP, with core levels (216 atoms): 1,270 s on 16 vCPUs (AMD EPYC).", "r²SCAN single point in VASP, and its Bader charges in critic2, 2 runs (216 to 217 atoms): 962 to 1,439 s each on 16 vCPUs (AMD EPYC).", "r²SCAN single points without a core hole and with each, in VASP, from a semilocal warm-up, 3 runs (216 to 217 atoms): 1,303 to 2,437 s each on 16 vCPUs (AMD EPYC, Intel Xeon).", "HSE06 single point without a core hole, in VASP, from a semilocal warm-up, 2 runs (216 to 217 atoms): 4,899 to 6,090 s each on 16 vCPUs (Intel Xeon).", "HSE06 single point with a core hole, in VASP, from a semilocal warm-up, 4 runs (216 to 217 atoms): 5,755 to 6,619 s each on 16 vCPUs (AMD EPYC, Intel Xeon).", "PBEsol single points without a core hole and with each, in VASP, from a semilocal warm-up, 3 runs (216 to 217 atoms): 960 to 1,545 s each on 16 vCPUs (AMD EPYC, Intel Xeon).", "PBEsol single point without a core hole, in VASP, from a semilocal warm-up (216 atoms): 450 s on 16 vCPUs (AMD EPYC)."]}